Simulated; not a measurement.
{"formula": "MnFe6Al", "space_group": "Cmmm", "property": "magnetic ground state among collinear orders", "method": {"name": "r²SCAN", "program": "dft", "known_error": "On metals of V to Ni other than oxides and halides in our tests, it told rightly whether a magnet has a net moment or is an antiferromagnet in 82 of 96, made strong magnets' net moments 14% too large on average, and gave moments to 13 of 22 that have no magnetic order. Its competing phases and elements may have used any of our builds. Put on one zero, their energies agreed within 0.13 meV per atom in nine of ten, but about one magnetic run in fifty ended in another state."}, "notes": ["The moments are spins alone, and a site's is that within a sphere whose radius is about 0.4 of its atom's shortest bond.", "A label such as Mn1 counts that element's sites, in the structure's order.", "Moments that are too large can reverse the polarisation's sign, as they do in iron.", "r²SCAN puts the magnetic metals Cr, Fe and Co too low in energy beside many of their compounds, so one that has been made can seem unstable, most of all where that element is among its competing phases.", "In our tests r²SCAN made most magnetic metals' net moments too large, a few by over half. A weak moment can be several times too large, and even a large one may not be real."], "caution": "Some of these results are doubtful; see the notes after them.", "structure": {"cell": {"a": 7.246, "b": 10.276, "c": 10.28}, "sites": [["Mn", "4i", 0, 0.2472, 0], ["Mn", "4k", 0, 0, 0.2484], ["Fe", "2a", 0, 0, 0], ["Fe", "2b", 0.5, 0, 0], ["Fe", "2c", 0.5, 0, 0.5], ["Fe", "2d", 0, 0, 0.5], ["Fe", "8n", 0, 0.2501, 0.2503], ["Fe", "16r", 0.2518, 0.1247, 0.125], ["Fe", "16r", 0.251, 0.1252, 0.375], ["Al", "4j", 0, 0.2484, 0.5], ["Al", "4l", 0, 0.5, 0.2492]], "relaxed_in": "r²SCAN", "starting_structure": "a calculated one from the Alexandria database"}, "values": {"magnetic_order": "ferrimagnetic", "kind_of_order_is_decided_in_this_method": true, "net_moment_μB_per_formula_unit": 10.11, "magnetisation_T": 1.23, "site_moments_μB": {"Mn1": -3.74, "Mn2": -3.77, "Fe1": 2.35, "Fe2": 2.45, "Fe3": 2.56, "Fe4": 2.46, "Fe5": 2.47, "Fe6": 2.41, "Fe7": 2.52, "Al1": -0.16, "Al2": -0.17}, "spin_polarisation_at_fermi_level_percent": -66, "list_of_orders": [{"order": "the ground state's order (spins opposed in all of the Fe1–Mn1 pairs at 2.54 Å, all of the Fe1–Mn2 pairs at 2.55 Å, none of the Fe5–Fe6 pairs at 2.56 Å and none of the Fe4–Fe7 pairs at 2.57 Å)", "energy_meV_per_magnetic_atom": -45}, {"order": "spins opposed in none of the Fe1–Mn1 pairs at 2.54 Å, all of the Fe1–Mn2 pairs at 2.55 Å, none of the Fe5–Fe6 pairs at 2.56 Å and none of the Fe4–Fe7 pairs at 2.57 Å", "energy_meV_per_magnetic_atom": -20}, {"order": "spins opposed in all of the Fe1–Mn1 pairs at 2.54 Å, none of the Fe1–Mn2 pairs at 2.55 Å, none of the Fe5–Fe6 pairs at 2.56 Å and none of the Fe4–Fe7 pairs at 2.57 Å", "energy_meV_per_magnetic_atom": -17.5}, {"order": "parallel spins", "energy_meV_per_magnetic_atom": 0}]}, "ground_state": {"method": "r²SCAN", "program": "dft", "energy_above_hull_meV_per_atom": 71}, "notes_on_the_results": {"notes": ["By their coarse meshes of k-points, the list's energies can be several meV off.", "The polarisation is averaged over about 0.1 eV, and is negative since it favours the minority spin.", "Spins are opposed in all of the Fe1–Mn1 pairs at 2.54 Å and in all of the Fe1–Mn2 pairs at 2.55 Å.", "This is the lowest state found from 99 collinear starts. The list's distances and energies, per Mn or Fe atom, are from rougher runs with fewer k-points, on one structure close to the final one. With the two compared states relaxed and with the full k-points, this state lies 32 meV per Mn or Fe atom below parallel spins. The list leaves out further states, from −10.2 up."]}}